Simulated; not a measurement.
{"material": "amorphous Ga₀.₆Si₀.₄O₁.₄₆N₀.₁₆ on 4H-SiC", "family": "amorphous insulators on GaN and silicon carbide", "design": {"channel": "4H-SiC", "host": "Ga", "guest": "Si", "share": 0.4, "nitrogen": 0.1}, "what": "one periodic stack of amorphous Ga₀.₆Si₀.₄O₁.₄₆N₀.₁₆ and 4H-SiC(0001), with two interfaces", "formula": "Ga26C120H24N8O73Si137", "method": "Quenched from the melt with the learned potential PET-MAD, and partly relaxed in r²SCAN with the channel's inner planes held. The barriers use this stack's line-up, HSE06 edges for the channel, and dielectric-dependent PBE0 edges for the vibrating glass. The channel is two mirrored halves, whose backs are capped with hydrogen and face each other across a gap.", "check_against_measurements": {"summary": "Barriers for holes were compared with 18 photoemission values from three groups, mostly of simple oxides on GaN. A change of insulator within one group's values was 0.63 eV off, against 1.03 eV for predicting no change, but among the metal oxides alone it was hardly better than predicting no change. Barriers for electrons failed the same check (1.6 eV off, no better than no change), and oxynitrides, the interface's own dipole and the other properties are unchecked.", "properties": {"barrier for holes": {"bar": "missed, with an error in a change of 0.63 eV, where 0.5 was allowed and predicting no change gives 1.03", "least_change_taken_as_resolved": "0.65 eV"}}, "failed": {"barrier for electrons": "an error in a change of 1.63 eV, against a bar of 0.50 and 1.60 for predicting no change"}}, "known_limit": "Against 12 measured cases on GaN and SiC, ten of this method's conduction edges were within about 0.8 eV, as often high as low. MgO's was about 3 eV too low, and that of an oxide of Al and Ti 1.5 eV too high. So a change in the barrier for electrons between insulators was no better than predicting none.", "caveats": ["By our own rule, a cell is partly crystallised if its cations' strongest Bragg peak is over half a perfect crystal's. Glassy ones have 0.15 to 0.4 of it, and some lie between.", "The hybrid's gaps of these glasses can miss those of real films by about 2 eV either way. Silica's is 9.9 eV against a measured 8.9 (Afanas'ev and Stesmans, 2000), and MgO's barriers on GaN are 2.3 eV for holes and 0.1 for electrons, against a measured 1.2 and 2.8 (Supardan and colleagues, 2019)."], "quench_ps": 13.8, "partly_crystallised": false, "strongest_bragg_peak_of_the_cations": 0.29, "barriers_ev": {"electrons": 1.57, "holes": 1.004}, "r2scan_gap_at_one_k_point_ev": 1.745, "largest_force_left_ev_angstrom": 0.103, "structure_from_learned_potential": {"lattice_angstrom": [[9.228, 5.328, 0.0], [-9.228, 5.328, 0.0], [0.0, 0.0, 47.14]], "sites_fractional": [["Si", 0.0016, 0.5008, 0.5821], ["Si", 0.1678, 0.8339, 0.5822], ["Si", 0.9963, 0.9975, 0.5813], ["Si", 0.1696, 0.3309, 0.5793], ["Si", 0.3367, 0.668, 0.5824], ["Si", 0.3335, 0.1663, 0.5805], ["Si", 0.5, 0.5004, 0.5799], ["Si", 0.6696, 0.8357, 0.5816], ["Si", 0.5025, 0.001, 0.5843], ["Si", 0.6656, 0.3348, 0.5805], ["Si", 0.8325, 0.6662, 0.5804], ["Si", 0.8396, 0.1707, 0.5811], ["C", 0.1689, 0.6672, 0.5694], ["C", 0.3359, 0.9993, 0.5685], ["C", 0.1643, 0.1623, 0.5673], ["C", 0.3354, 0.5026, 0.5677], ["C", 0.5015, 0.8342, 0.5695], ["C", 0.4996, 0.3336, 0.5672], ["C", 0.6673, 0.6687, 0.5675], ["C", 0.8335, 0.001, 0.5681], ["C", 0.6686, 0.1684, 0.5695], ["C", 0.8352, 0.5001, 0.5682], ["C", 0.9996, 0.8323, 0.5683], ["C", 0.0031, 0.3365, 0.5675], ["Si", 0.1672, 0.6668, 0.5285], ["Si", 0.334, 0.9995, 0.5285], ["Si", 0.1658, 0.1652, 0.5276], ["Si", 0.3339, 0.5011, 0.5277], ["Si", 0.4997, 0.8334, 0.5286], ["Si", 0.4997, 0.3331, 0.5275], ["Si", 0.6668, 0.6674, 0.5277], ["Si", 0.8334, 0.0001, 0.5279], ["Si", 0.6665, 0.1667, 0.5285], ["Si", 0.8341, 0.4999, 0.5279], ["Si", 0.0001, 0.8334, 0.528], ["Si", 0.0002, 0.3341, 0.5277], ["C", 0.1667, 0.5, 0.5147], ["C", 0.3333, 0.8333, 0.5147], ["C", 0.1667, 1.0, 0.5147], ["C", 0.3333, 0.3333, 0.5147], ["C", 0.5, 0.6667, 0.5147], ["C", 0.5, 0.1667, 0.5147], ["C", 0.6667, 0.5, 0.5147], ["C", 0.8333, 0.8333, 0.5147], ["C", 0.6667, 1.0, 0.5147], ["C", 0.8333, 0.3333, 0.5147], ["C", 0.0, 0.6667, 0.5147], ["C", 0.0, 0.1667, 0.5147], ["Si", 0.1667, 0.5, 0.4745], ["Si", 0.3333, 0.8333, 0.4745], ["Si", 0.1667, 1.0, 0.4745], ["Si", 0.3333, 0.3333, 0.4745], ["Si", 0.5, 0.6667, 0.4745], ["Si", 0.5, 0.1667, 0.4745], ["Si", 0.6667, 0.5, 0.4745], ["Si", 0.8333, 0.8333, 0.4745], ["Si", 0.6667, 1.0, 0.4745], ["Si", 0.8333, 0.3333, 0.4745], ["Si", 0.0, 0.6667, 0.4745], ["Si", 0.0, 0.1667, 0.4745], ["C", 0.1667, 0.6667, 0.4611], ["C", 0.3333, 0.0, 0.4611], ["C", 0.1667, 0.1667, 0.4611], ["C", 0.3333, 0.5, 0.4611], ["C", 0.5, 0.8333, 0.4611], ["C", 0.5, 0.3333, 0.4611], ["C", 0.6667, 0.6667, 0.4611], ["C", 0.8333, 0.0, 0.4611], ["C", 0.6667, 0.1667, 0.4611], ["C", 0.8333, 0.5, 0.4611], ["C", 0.0, 0.8333, 0.4611], ["C", 0.0, 0.3333, 0.4611], ["Si", 0.1667, 0.6667, 0.4211], ["Si", 0.3333, 0.0, 0.4211], ["Si", 0.1667, 0.1667, 0.4211], ["Si", 0.3333, 0.5, 0.4211], ["Si", 0.5, 0.8333, 0.4211], ["Si", 0.5, 0.3333, 0.4211], ["Si", 0.6667, 0.6667, 0.4211], ["Si", 0.8333, 0.0, 0.4211], ["Si", 0.6667, 0.1667, 0.4211], ["Si", 0.8333, 0.5, 0.4211], ["Si", 0.0, 0.8333, 0.4211], ["Si", 0.0, 0.3333, 0.4211], ["C", 1.0, 0.5, 0.4079], ["C", 0.1667, 0.8333, 0.4079], ["C", 0.0, 0.0, 0.4079], ["C", 0.1667, 0.3333, 0.4079], ["C", 0.3333, 0.6667, 0.4079], ["C", 0.3333, 0.1667, 0.4079], ["C", 0.5, 0.5, 0.4079], ["C", 0.6667, 0.8333, 0.4079], ["C", 0.5, 1.0, 0.4079], ["C", 0.6667, 0.3333, 0.4079], ["C", 0.8333, 0.6667, 0.4079], ["C", 0.8333, 0.1667, 0.4079], ["Si", 1.0, 0.5, 0.3677], ["Si", 0.1667, 0.8333, 0.3677], ["Si", 0.0, 0.0, 0.3677], ["Si", 0.1667, 0.3333, 0.3677], ["Si", 0.3333, 0.6667, 0.3677], ["Si", 0.3333, 0.1667, 0.3677], ["Si", 0.5, 0.5, 0.3677], ["Si", 0.6667, 0.8333, 0.3677], ["Si", 0.5, 1.0, 0.3677], ["Si", 0.6667, 0.3333, 0.3677], ["Si", 0.8333, 0.6667, 0.3677], ["Si", 0.8333, 0.1667, 0.3677], ["C", 0.1667, 0.6667, 0.3543], ["C", 0.3333, 0.0, 0.3543], ["C", 0.1667, 0.1667, 0.3543], ["C", 0.3333, 0.5, 0.3543], ["C", 0.5, 0.8333, 0.3543], ["C", 0.5, 0.3333, 0.3543], ["C", 0.6667, 0.6667, 0.3543], ["C", 0.8333, 0.0, 0.3543], ["C", 0.6667, 0.1667, 0.3543], ["C", 0.8333, 0.5, 0.3543], ["C", 0.0, 0.8333, 0.3543], ["C", 0.0, 0.3333, 0.3543], ["H", 0.1667, 0.6667, 0.3316], ["H", 0.3333, 0.0, 0.3316], ["H", 0.1667, 0.1667, 0.3316], ["H", 0.3333, 0.5, 0.3316], ["H", 0.5, 0.8333, 0.3316], ["H", 0.5, 0.3333, 0.3316], ["H", 0.6667, 0.6667, 0.3316], ["H", 0.8333, 0.0, 0.3316], ["H", 0.6667, 0.1667, 0.3316], ["H", 0.8333, 0.5, 0.3316], ["H", 0.0, 0.8333, 0.3316], ["H", 0.0, 0.3333, 0.3316], ["Si", 0.001, 0.5085, 0.9989], ["Si", 0.1669, 0.837, 0.998], ["Si", 0.9967, 0.0011, 0.001], ["Si", 0.1678, 0.3394, 0.0004], ["Si", 0.3342, 0.6748, 0.9995], ["Si", 0.336, 0.1798, 0.0001], ["Si", 0.5075, 0.5129, 0.0012], ["Si", 0.6675, 0.8421, 0.0024], ["Si", 0.5007, 0.0094, 0.0], ["Si", 0.6707, 0.3366, 0.001], ["Si", 0.8338, 0.6714, 0.0001], ["Si", 0.8354, 0.1694, 0.0001], ["C", 0.1674, 0.6714, 0.0128], ["C", 0.3327, 0.0083, 0.0118], ["C", 0.1663, 0.1709, 0.0128], ["C", 0.3353, 0.5066, 0.0127], ["C", 0.499, 0.84, 0.0134], ["C", 0.5044, 0.3411, 0.0132], ["C", 0.6708, 0.6764, 0.0143], ["C", 0.8347, 0.0055, 0.0151], ["C", 0.6692, 0.1705, 0.0134], ["C", 0.8345, 0.504, 0.0133], ["C", 0.002, 0.8371, 0.0128], ["C", 0.0007, 0.3397, 0.012], ["Si", 0.1665, 0.6673, 0.0531], ["Si", 0.3327, 0.0013, 0.0529], ["Si", 0.1666, 0.167, 0.0535], ["Si", 0.3335, 0.5014, 0.0533], ["Si", 0.4994, 0.8344, 0.0537], ["Si", 0.5008, 0.3344, 0.0536], ["Si", 0.6676, 0.6684, 0.054], ["Si", 0.8335, 0.0008, 0.0543], ["Si", 0.6672, 0.167, 0.0536], ["Si", 0.8338, 0.5006, 0.0535], ["Si", 0.0005, 0.8338, 0.0532], ["Si", 1.0, 0.3347, 0.0531], ["C", 0.1667, 0.5, 0.0667], ["C", 0.3333, 0.8333, 0.0667], ["C", 0.1667, 1.0, 0.0667], ["C", 0.3333, 0.3333, 0.0667], ["C", 0.5, 0.6667, 0.0667], ["C", 0.5, 0.1667, 0.0667], ["C", 0.6667, 0.5, 0.0667], ["C", 0.8333, 0.8333, 0.0667], ["C", 0.6667, 1.0, 0.0667], ["C", 0.8333, 0.3333, 0.0667], ["C", 0.0, 0.6667, 0.0667], ["C", 0.0, 0.1667, 0.0667], ["Si", 0.1667, 0.5, 0.1068], ["Si", 0.3333, 0.8333, 0.1068], ["Si", 0.1667, 1.0, 0.1068], ["Si", 0.3333, 0.3333, 0.1068], ["Si", 0.5, 0.6667, 0.1068], ["Si", 0.5, 0.1667, 0.1068], ["Si", 0.6667, 0.5, 0.1068], ["Si", 0.8333, 0.8333, 0.1068], ["Si", 0.6667, 1.0, 0.1068], ["Si", 0.8333, 0.3333, 0.1068], ["Si", 0.0, 0.6667, 0.1068], ["Si", 0.0, 0.1667, 0.1068], ["C", 0.1667, 0.6667, 0.1202], ["C", 0.3333, 0.0, 0.1202], ["C", 0.1667, 0.1667, 0.1202], ["C", 0.3333, 0.5, 0.1202], ["C", 0.5, 0.8333, 0.1202], ["C", 0.5, 0.3333, 0.1202], ["C", 0.6667, 0.6667, 0.1202], ["C", 0.8333, 0.0, 0.1202], ["C", 0.6667, 0.1667, 0.1202], ["C", 0.8333, 0.5, 0.1202], ["C", 0.0, 0.8333, 0.1202], ["C", 0.0, 0.3333, 0.1202], ["Si", 0.1667, 0.6667, 0.1602], ["Si", 0.3333, 0.0, 0.1602], ["Si", 0.1667, 0.1667, 0.1602], ["Si", 0.3333, 0.5, 0.1602], ["Si", 0.5, 0.8333, 0.1602], ["Si", 0.5, 0.3333, 0.1602], ["Si", 0.6667, 0.6667, 0.1602], ["Si", 0.8333, 0.0, 0.1602], ["Si", 0.6667, 0.1667, 0.1602], ["Si", 0.8333, 0.5, 0.1602], ["Si", 0.0, 0.8333, 0.1602], ["Si", 0.0, 0.3333, 0.1602], ["C", 1.0, 0.5, 0.1735], ["C", 0.1667, 0.8333, 0.1735], ["C", 0.0, 0.0, 0.1735], ["C", 0.1667, 0.3333, 0.1735], ["C", 0.3333, 0.6667, 0.1735], ["C", 0.3333, 0.1667, 0.1735], ["C", 0.5, 0.5, 0.1735], ["C", 0.6667, 0.8333, 0.1735], ["C", 0.5, 1.0, 0.1735], ["C", 0.6667, 0.3333, 0.1735], ["C", 0.8333, 0.6667, 0.1735], ["C", 0.8333, 0.1667, 0.1735], ["Si", 1.0, 0.5, 0.2137], ["Si", 0.1667, 0.8333, 0.2137], ["Si", 0.0, 0.0, 0.2137], ["Si", 0.1667, 0.3333, 0.2137], ["Si", 0.3333, 0.6667, 0.2137], ["Si", 0.3333, 0.1667, 0.2137], ["Si", 0.5, 0.5, 0.2137], ["Si", 0.6667, 0.8333, 0.2137], ["Si", 0.5, 1.0, 0.2137], ["Si", 0.6667, 0.3333, 0.2137], ["Si", 0.8333, 0.6667, 0.2137], ["Si", 0.8333, 0.1667, 0.2137], ["C", 0.1667, 0.6667, 0.227], ["C", 0.3333, 0.0, 0.227], ["C", 0.1667, 0.1667, 0.227], ["C", 0.3333, 0.5, 0.227], ["C", 0.5, 0.8333, 0.227], ["C", 0.5, 0.3333, 0.227], ["C", 0.6667, 0.6667, 0.227], ["C", 0.8333, 0.0, 0.227], ["C", 0.6667, 0.1667, 0.227], ["C", 0.8333, 0.5, 0.227], ["C", 0.0, 0.8333, 0.227], ["C", 0.0, 0.3333, 0.227], ["H", 0.1667, 0.6667, 0.2497], ["H", 0.3333, 0.0, 0.2497], ["H", 0.1667, 0.1667, 0.2497], ["H", 0.3333, 0.5, 0.2497], ["H", 0.5, 0.8333, 0.2497], ["H", 0.5, 0.3333, 0.2497], ["H", 0.6667, 0.6667, 0.2497], ["H", 0.8333, 0.0, 0.2497], ["H", 0.6667, 0.1667, 0.2497], ["H", 0.8333, 0.5, 0.2497], ["H", 0.0, 0.8333, 0.2497], ["H", 0.0, 0.3333, 0.2497], ["O", 0.3357, 0.9412, 0.8579], ["O", 0.1856, 0.0135, 0.6679], ["O", 0.6017, 0.7541, 0.667], ["Ga", 0.1556, 0.8982, 0.7938], ["O", 0.4021, 0.5628, 0.8036], ["Ga", 0.7439, 0.2531, 0.7436], ["O", 0.3787, 0.429, 0.9247], ["O", 0.8657, 0.1797, 0.6151], ["O", 0.4676, 0.2124, 0.6675], ["O", 0.1652, 0.9856, 0.888], ["Ga", 0.5177, 0.8424, 0.6418], ["N", 0.5278, 0.8756, 0.9094], ["O", 0.3511, 0.2243, 0.9642], ["O", 0.9763, 0.4921, 0.865], ["O", 0.2627, 0.5329, 0.6969], ["Ga", 0.4016, 0.1985, 0.7482], ["O", 0.9721, 0.0554, 0.8615], ["O", 0.1817, 0.3339, 0.6134], ["O", 0.34, 0.6942, 0.9645], ["O", 0.108, 0.2684, 0.8142], ["O", 0.4533, 0.0001, 0.7236], ["O", 0.9795, 0.7623, 0.782], ["N", 0.9519, 0.6176, 0.6794], ["Ga", 0.9378, 0.1344, 0.7891], ["O", 0.8382, 0.1477, 0.9652], ["O", 0.1565, 0.997, 0.8288], ["O", 0.1701, 0.1731, 0.9211], ["Si", 0.547, 0.5381, 0.9332], ["Ga", 0.798, 0.8825, 0.6489], ["Si", 0.2947, 0.8919, 0.7375], ["Ga", 0.4862, 0.8589, 0.9466], ["Si", 0.6572, 0.5007, 0.6273], ["O", 0.6589, 0.3552, 0.6158], ["Si", 0.5904, 0.002, 0.7071], ["O", 0.0444, 0.0936, 0.7661], ["Ga", 0.8177, 0.9194, 0.8427], ["O", 0.0456, 0.7513, 0.8622], ["O", 0.6853, 0.8302, 0.8702], ["Si", 0.3172, 0.1821, 0.6812], ["Si", 0.8327, 0.0012, 0.9525], ["O", 0.4182, 0.7715, 0.8468], ["O", 0.8091, 0.7764, 0.8218], ["O", 0.3382, 0.6599, 0.619], ["O", 0.0424, 0.4887, 0.81], ["Si", 0.8293, 0.6743, 0.8006], ["Ga", 0.7085, 0.1448, 0.8112], ["Ga", 0.9812, 0.4345, 0.7717], ["Ga", 0.2108, 0.4623, 0.8022], ["Ga", 0.167, 0.007, 0.6291], ["O", 0.3075, 0.1689, 0.7146], ["Si", 0.3902, 0.8838, 0.8285], ["O", 0.2477, 0.8091, 0.8091], ["O", 0.8053, 0.643, 0.6152], ["O", 0.468, 0.5996, 0.7373], ["Ga", 0.3768, 0.7984, 0.8831], ["O", 0.0884, 0.2575, 0.7135], ["N", 0.0513, 0.3644, 0.6614], ["Ga", 0.0777, 0.8246, 0.684], ["O", 0.7782, 0.2703, 0.6564], ["O", 0.4156, 0.1695, 0.9095], ["O", 0.8837, 0.8059, 0.6723], ["Ga", 0.818, 0.5199, 0.944], ["O", 0.8421, 0.5499, 0.8195], ["O", 0.6736, 0.8684, 0.967], ["Ga", 0.1613, 0.2669, 0.7494], ["N", 0.5136, 0.9962, 0.6203], ["O", 0.5026, 0.0194, 0.9651], ["O", 0.995, 0.5217, 0.9636], ["Ga", 0.4931, 0.531, 0.7748], ["Ga", 0.2845, 0.5851, 0.7359], ["Ga", 0.5634, 0.1365, 0.6494], ["O", 0.9901, 0.9857, 0.6168], ["O", 0.2925, 0.0018, 0.7632], ["Ga", 0.5197, 0.2476, 0.9402], ["O", 0.6274, 0.6915, 0.9189], ["Si", 0.8, 0.631, 0.6812], ["O", 0.1597, 0.8547, 0.7173], ["O", 0.6708, 0.5143, 0.6611], ["O", 0.5176, 0.0216, 0.8127], ["Si", 0.8888, 0.2054, 0.6489], ["O", 0.2883, 0.2506, 0.8679], ["N", 0.6886, 0.5885, 0.7766], ["O", 0.8776, 0.4662, 0.7432], ["O", 0.2696, 0.3016, 0.6716], ["O", 0.7241, 0.1638, 0.7107], ["N", 0.8288, 0.2315, 0.7769], ["Si", 0.667, 0.845, 0.9024], ["O", 0.0142, 0.502, 0.6178], ["Si", 0.9073, 0.4558, 0.8329], ["O", 0.8256, 0.6632, 0.9661], ["Si", 0.1706, 0.9178, 0.8579], ["O", 0.542, 0.9767, 0.6733], ["Ga", 0.7324, 0.5143, 0.7461], ["O", 0.2863, 0.7467, 0.748], ["O", 0.326, 0.1629, 0.6148], ["Ga", 0.1369, 0.6829, 0.9392], ["O", 0.7924, 0.0269, 0.8141], ["O", 0.5161, 0.501, 0.6149], ["O", 0.8594, 0.0605, 0.6638], ["O", 0.6741, 0.8405, 0.617], ["O", 0.6791, 0.3298, 0.9654], ["Ga", 0.9392, 0.4648, 0.6605], ["Ga", 0.5892, 0.7095, 0.7078], ["O", 0.782, 0.2911, 0.836], ["Si", 0.2667, 0.1536, 0.8956], ["O", 0.6275, 0.8856, 0.7198], ["Ga", 0.1767, 0.4809, 0.6305], ["O", 0.9697, 0.9954, 0.9664], ["O", 0.8117, 0.9713, 0.9196], ["O", 0.1587, 0.8395, 0.6167], ["O", 0.3535, 0.327, 0.7637], ["O", 0.1679, 0.8301, 0.9637], ["O", 0.5995, 0.305, 0.7456], ["O", 0.6315, 0.448, 0.9261], ["N", 0.201, 0.6888, 0.9022], ["O", 0.5247, 0.5355, 0.9674], ["Ga", 0.1337, 0.1708, 0.8434], ["O", 0.9448, 0.606, 0.9147], ["Si", 0.1719, 0.3623, 0.688], ["Si", 0.0404, 0.6331, 0.8849], ["Si", 0.2622, 0.2941, 0.9437], ["O", 0.1737, 0.3355, 0.9656], ["O", 0.7194, 0.6204, 0.7116], ["N", 0.1566, 0.4403, 0.7618]]}, "structure_after_r2scan": {"lattice_angstrom": [[9.228, 5.328, 0.0], [-9.228, 5.328, 0.0], [0.0, 0.0, 47.14]], "sites_fractional": [["Si", 0.9998, 0.497, 0.5823], ["Si", 0.1665, 0.8307, 0.5822], ["Si", 0.9975, 0.9961, 0.5814], ["Si", 0.1689, 0.3281, 0.5795], ["Si", 0.3343, 0.6641, 0.5823], ["Si", 0.3327, 0.1633, 0.5807], ["Si", 0.499, 0.4972, 0.5799], ["Si", 0.6682, 0.8318, 0.5822], ["Si", 0.5006, 0.9975, 0.5841], ["Si", 0.6648, 0.3316, 0.5804], ["Si", 0.8312, 0.6635, 0.5807], ["Si", 0.8381, 0.1665, 0.5812], ["C", 0.1672, 0.6639, 0.5694], ["C", 0.3347, 0.9967, 0.5683], ["C", 0.1649, 0.1612, 0.5672], ["C", 0.3345, 0.4999, 0.5677], ["C", 0.5002, 0.8307, 0.5696], ["C", 0.4987, 0.3306, 0.5672], ["C", 0.6665, 0.6662, 0.5676], ["C", 0.8323, 0.9976, 0.5683], ["C", 0.6678, 0.1655, 0.5695], ["C", 0.8345, 0.4979, 0.5683], ["C", 0.9984, 0.8293, 0.5682], ["C", 0.0018, 0.3331, 0.5677], ["Si", 0.1669, 0.6662, 0.5285], ["Si", 0.3337, 0.9992, 0.5285], ["Si", 0.166, 0.1651, 0.5277], ["Si", 0.3339, 0.5006, 0.5278], ["Si", 0.4996, 0.8327, 0.5287], ["Si", 0.4993, 0.3324, 0.5276], ["Si", 0.6668, 0.6672, 0.5278], ["Si", 0.8331, 0.9993, 0.5281], ["Si", 0.6664, 0.1663, 0.5286], ["Si", 0.8341, 0.4996, 0.5281], ["Si", 0.9997, 0.8326, 0.5282], ["Si", 0.0, 0.3335, 0.5279], ["C", 0.1667, 0.5, 0.5147], ["C", 0.3333, 0.8333, 0.5147], ["C", 0.1667, 1.0, 0.5147], ["C", 0.3333, 0.3333, 0.5147], ["C", 0.5, 0.6667, 0.5147], ["C", 0.5, 0.1667, 0.5147], ["C", 0.6667, 0.5, 0.5147], ["C", 0.8333, 0.8333, 0.5147], ["C", 0.6667, 1.0, 0.5147], ["C", 0.8333, 0.3333, 0.5147], ["C", 0.0, 0.6667, 0.5147], ["C", 0.0, 0.1667, 0.5147], ["Si", 0.1667, 0.5, 0.4745], ["Si", 0.3333, 0.8333, 0.4745], ["Si", 0.1667, 1.0, 0.4745], ["Si", 0.3333, 0.3333, 0.4745], ["Si", 0.5, 0.6667, 0.4745], ["Si", 0.5, 0.1667, 0.4745], ["Si", 0.6667, 0.5, 0.4745], ["Si", 0.8333, 0.8333, 0.4745], ["Si", 0.6667, 1.0, 0.4745], ["Si", 0.8333, 0.3333, 0.4745], ["Si", 0.0, 0.6667, 0.4745], ["Si", 0.0, 0.1667, 0.4745], ["C", 0.1667, 0.6667, 0.4611], ["C", 0.3333, 0.0, 0.4611], ["C", 0.1667, 0.1667, 0.4611], ["C", 0.3333, 0.5, 0.4611], ["C", 0.5, 0.8333, 0.4611], ["C", 0.5, 0.3333, 0.4611], ["C", 0.6667, 0.6667, 0.4611], ["C", 0.8333, 0.0, 0.4611], ["C", 0.6667, 0.1667, 0.4611], ["C", 0.8333, 0.5, 0.4611], ["C", 0.0, 0.8333, 0.4611], ["C", 0.0, 0.3333, 0.4611], ["Si", 0.1667, 0.6667, 0.4211], ["Si", 0.3333, 0.0, 0.4211], ["Si", 0.1667, 0.1667, 0.4211], ["Si", 0.3333, 0.5, 0.4211], ["Si", 0.5, 0.8333, 0.4211], ["Si", 0.5, 0.3333, 0.4211], ["Si", 0.6667, 0.6667, 0.4211], ["Si", 0.8333, 0.0, 0.4211], ["Si", 0.6667, 0.1667, 0.4211], ["Si", 0.8333, 0.5, 0.4211], ["Si", 0.0, 0.8333, 0.4211], ["Si", 0.0, 0.3333, 0.4211], ["C", 1.0, 0.5, 0.4079], ["C", 0.1667, 0.8333, 0.4079], ["C", 0.0, 0.0, 0.4079], ["C", 0.1667, 0.3333, 0.4079], ["C", 0.3333, 0.6667, 0.4079], ["C", 0.3333, 0.1667, 0.4079], ["C", 0.5, 0.5, 0.4079], ["C", 0.6667, 0.8333, 0.4079], ["C", 0.5, 1.0, 0.4079], ["C", 0.6667, 0.3333, 0.4079], ["C", 0.8333, 0.6667, 0.4079], ["C", 0.8333, 0.1667, 0.4079], ["Si", 1.0, 0.5, 0.3677], ["Si", 0.1667, 0.8333, 0.3677], ["Si", 0.0, 0.0, 0.3677], ["Si", 0.1667, 0.3333, 0.3677], ["Si", 0.3333, 0.6667, 0.3677], ["Si", 0.3333, 0.1667, 0.3677], ["Si", 0.5, 0.5, 0.3677], ["Si", 0.6667, 0.8333, 0.3677], ["Si", 0.5, 1.0, 0.3677], ["Si", 0.6667, 0.3333, 0.3677], ["Si", 0.8333, 0.6667, 0.3677], ["Si", 0.8333, 0.1667, 0.3677], ["C", 0.1667, 0.6667, 0.3543], ["C", 0.3333, 0.0, 0.3543], ["C", 0.1667, 0.1667, 0.3543], ["C", 0.3333, 0.5, 0.3543], ["C", 0.5, 0.8333, 0.3543], ["C", 0.5, 0.3333, 0.3543], ["C", 0.6667, 0.6667, 0.3543], ["C", 0.8333, 0.0, 0.3543], ["C", 0.6667, 0.1667, 0.3543], ["C", 0.8333, 0.5, 0.3543], ["C", 0.0, 0.8333, 0.3543], ["C", 0.0, 0.3333, 0.3543], ["H", 0.1667, 0.6667, 0.3316], ["H", 0.3333, 0.0, 0.3316], ["H", 0.1667, 0.1667, 0.3316], ["H", 0.3333, 0.5, 0.3316], ["H", 0.5, 0.8333, 0.3316], ["H", 0.5, 0.3333, 0.3316], ["H", 0.6667, 0.6667, 0.3316], ["H", 0.8333, 0.0, 0.3316], ["H", 0.6667, 0.1667, 0.3316], ["H", 0.8333, 0.5, 0.3316], ["H", 0.0, 0.8333, 0.3316], ["H", 0.0, 0.3333, 0.3316], ["Si", 0.9989, 0.504, 0.9991], ["Si", 0.1651, 0.8332, 0.9979], ["Si", 0.994, 0.9969, 0.0005], ["Si", 0.1658, 0.3343, 0.9997], ["Si", 0.3308, 0.6701, 0.9998], ["Si", 0.3342, 0.176, 0.9999], ["Si", 0.5049, 0.5093, 0.0006], ["Si", 0.6654, 0.8377, 0.0023], ["Si", 0.4992, 0.006, 0.9999], ["Si", 0.6694, 0.3333, 0.0008], ["Si", 0.8319, 0.6669, 0.9997], ["Si", 0.8333, 0.1656, 0.9998], ["C", 0.1653, 0.6679, 0.0132], ["C", 0.3314, 0.0053, 0.0118], ["C", 0.1642, 0.1668, 0.0126], ["C", 0.3328, 0.5023, 0.0125], ["C", 0.4971, 0.8362, 0.0134], ["C", 0.503, 0.3384, 0.0129], ["C", 0.6688, 0.6725, 0.0141], ["C", 0.8327, 0.0019, 0.0149], ["C", 0.6677, 0.1672, 0.0135], ["C", 0.8329, 0.5005, 0.0135], ["C", 0.0001, 0.8339, 0.0126], ["C", 0.9995, 0.3357, 0.0118], ["Si", 0.166, 0.6666, 0.0531], ["Si", 0.3324, 0.0008, 0.0527], ["Si", 0.1661, 0.1661, 0.0532], ["Si", 0.3329, 0.5005, 0.0531], ["Si", 0.4991, 0.8338, 0.0535], ["Si", 0.5007, 0.3342, 0.0533], ["Si", 0.6674, 0.6678, 0.0537], ["Si", 0.8332, 0.0002, 0.0541], ["Si", 0.6671, 0.1664, 0.0535], ["Si", 0.8334, 0.5, 0.0534], ["Si", 0.0001, 0.8332, 0.0529], ["Si", 0.9998, 0.3338, 0.0528], ["C", 0.1667, 0.5, 0.0667], ["C", 0.3333, 0.8333, 0.0667], ["C", 0.1667, 1.0, 0.0667], ["C", 0.3333, 0.3333, 0.0667], ["C", 0.5, 0.6667, 0.0667], ["C", 0.5, 0.1667, 0.0667], ["C", 0.6667, 0.5, 0.0667], ["C", 0.8333, 0.8333, 0.0667], ["C", 0.6667, 1.0, 0.0667], ["C", 0.8333, 0.3333, 0.0667], ["C", 0.0, 0.6667, 0.0667], ["C", 0.0, 0.1667, 0.0667], ["Si", 0.1667, 0.5, 0.1068], ["Si", 0.3333, 0.8333, 0.1068], ["Si", 0.1667, 1.0, 0.1068], ["Si", 0.3333, 0.3333, 0.1068], ["Si", 0.5, 0.6667, 0.1068], ["Si", 0.5, 0.1667, 0.1068], ["Si", 0.6667, 0.5, 0.1068], ["Si", 0.8333, 0.8333, 0.1068], ["Si", 0.6667, 1.0, 0.1068], ["Si", 0.8333, 0.3333, 0.1068], ["Si", 0.0, 0.6667, 0.1068], ["Si", 0.0, 0.1667, 0.1068], ["C", 0.1667, 0.6667, 0.1202], ["C", 0.3333, 0.0, 0.1202], ["C", 0.1667, 0.1667, 0.1202], ["C", 0.3333, 0.5, 0.1202], ["C", 0.5, 0.8333, 0.1202], ["C", 0.5, 0.3333, 0.1202], ["C", 0.6667, 0.6667, 0.1202], ["C", 0.8333, 0.0, 0.1202], ["C", 0.6667, 0.1667, 0.1202], ["C", 0.8333, 0.5, 0.1202], ["C", 0.0, 0.8333, 0.1202], ["C", 0.0, 0.3333, 0.1202], ["Si", 0.1667, 0.6667, 0.1602], ["Si", 0.3333, 0.0, 0.1602], ["Si", 0.1667, 0.1667, 0.1602], ["Si", 0.3333, 0.5, 0.1602], ["Si", 0.5, 0.8333, 0.1602], ["Si", 0.5, 0.3333, 0.1602], ["Si", 0.6667, 0.6667, 0.1602], ["Si", 0.8333, 0.0, 0.1602], ["Si", 0.6667, 0.1667, 0.1602], ["Si", 0.8333, 0.5, 0.1602], ["Si", 0.0, 0.8333, 0.1602], ["Si", 0.0, 0.3333, 0.1602], ["C", 1.0, 0.5, 0.1735], ["C", 0.1667, 0.8333, 0.1735], ["C", 0.0, 0.0, 0.1735], ["C", 0.1667, 0.3333, 0.1735], ["C", 0.3333, 0.6667, 0.1735], ["C", 0.3333, 0.1667, 0.1735], ["C", 0.5, 0.5, 0.1735], ["C", 0.6667, 0.8333, 0.1735], ["C", 0.5, 1.0, 0.1735], ["C", 0.6667, 0.3333, 0.1735], ["C", 0.8333, 0.6667, 0.1735], ["C", 0.8333, 0.1667, 0.1735], ["Si", 1.0, 0.5, 0.2137], ["Si", 0.1667, 0.8333, 0.2137], ["Si", 0.0, 0.0, 0.2137], ["Si", 0.1667, 0.3333, 0.2137], ["Si", 0.3333, 0.6667, 0.2137], ["Si", 0.3333, 0.1667, 0.2137], ["Si", 0.5, 0.5, 0.2137], ["Si", 0.6667, 0.8333, 0.2137], ["Si", 0.5, 1.0, 0.2137], ["Si", 0.6667, 0.3333, 0.2137], ["Si", 0.8333, 0.6667, 0.2137], ["Si", 0.8333, 0.1667, 0.2137], ["C", 0.1667, 0.6667, 0.227], ["C", 0.3333, 0.0, 0.227], ["C", 0.1667, 0.1667, 0.227], ["C", 0.3333, 0.5, 0.227], ["C", 0.5, 0.8333, 0.227], ["C", 0.5, 0.3333, 0.227], ["C", 0.6667, 0.6667, 0.227], ["C", 0.8333, 0.0, 0.227], ["C", 0.6667, 0.1667, 0.227], ["C", 0.8333, 0.5, 0.227], ["C", 0.0, 0.8333, 0.227], ["C", 0.0, 0.3333, 0.227], ["H", 0.1667, 0.6667, 0.2497], ["H", 0.3333, 0.0, 0.2497], ["H", 0.1667, 0.1667, 0.2497], ["H", 0.3333, 0.5, 0.2497], ["H", 0.5, 0.8333, 0.2497], ["H", 0.5, 0.3333, 0.2497], ["H", 0.6667, 0.6667, 0.2497], ["H", 0.8333, 0.0, 0.2497], ["H", 0.6667, 0.1667, 0.2497], ["H", 0.8333, 0.5, 0.2497], ["H", 0.0, 0.8333, 0.2497], ["H", 0.0, 0.3333, 0.2497], ["O", 0.3277, 0.8995, 0.8587], ["O", 0.1736, 0.9931, 0.6682], ["O", 0.5802, 0.7232, 0.6675], ["Ga", 0.1427, 0.8504, 0.7955], ["O", 0.387, 0.525, 0.804], ["Ga", 0.7243, 0.2077, 0.7448], ["O", 0.3707, 0.4198, 0.9242], ["O", 0.8621, 0.1724, 0.6152], ["O", 0.4556, 0.1867, 0.6696], ["O", 0.1658, 0.9561, 0.8892], ["Ga", 0.5008, 0.8226, 0.64], ["N", 0.5126, 0.8532, 0.9096], ["O", 0.3494, 0.2182, 0.9641], ["O", 0.9677, 0.4559, 0.8657], ["O", 0.2542, 0.5069, 0.6976], ["Ga", 0.3826, 0.1576, 0.7497], ["O", 0.9644, 0.0046, 0.8608], ["O", 0.1829, 0.3314, 0.6135], ["O", 0.3321, 0.688, 0.9646], ["O", 0.0956, 0.2197, 0.813], ["O", 0.4255, 0.9599, 0.7226], ["O", 0.9613, 0.7182, 0.7858], ["N", 0.9387, 0.5963, 0.6794], ["Ga", 0.9276, 0.0886, 0.7874], ["O", 0.8344, 0.1422, 0.965], ["O", 0.1552, 0.96, 0.8294], ["O", 0.1685, 0.1553, 0.9209], ["Si", 0.5395, 0.5282, 0.9326], ["Ga", 0.7684, 0.8529, 0.653], ["Si", 0.269, 0.8528, 0.7373], ["Ga", 0.4854, 0.8543, 0.9469], ["Si", 0.6539, 0.4937, 0.6273], ["O", 0.6587, 0.3509, 0.6156], ["Si", 0.5645, 0.9628, 0.7069], ["O", 0.0313, 0.0517, 0.7629], ["Ga", 0.8067, 0.8712, 0.8424], ["O", 0.0389, 0.7179, 0.8627], ["O", 0.6705, 0.8237, 0.8694], ["Si", 0.3041, 0.1573, 0.6826], ["Si", 0.8273, 0.9954, 0.952], ["O", 0.3867, 0.7103, 0.8491], ["O", 0.7823, 0.7067, 0.8275], ["O", 0.3327, 0.6532, 0.6193], ["O", 0.0305, 0.442, 0.811], ["Si", 0.8096, 0.6197, 0.8035], ["Ga", 0.7012, 0.091, 0.8124], ["Ga", 0.9635, 0.387, 0.7728], ["Ga", 0.1962, 0.416, 0.8024], ["Ga", 0.1659, 0.0005, 0.6291], ["O", 0.29, 0.1431, 0.7161], ["Si", 0.376, 0.8309, 0.8299], ["O", 0.2372, 0.7628, 0.8095], ["O", 0.8016, 0.6382, 0.6156], ["O", 0.4497, 0.5602, 0.7389], ["Ga", 0.3571, 0.7578, 0.8847], ["O", 0.0718, 0.2297, 0.7128], ["N", 0.0414, 0.3455, 0.6614], ["Ga", 0.0597, 0.8044, 0.684], ["O", 0.7664, 0.2486, 0.6573], ["O", 0.4123, 0.1506, 0.9102], ["O", 0.8649, 0.7821, 0.6748], ["Ga", 0.8126, 0.5104, 0.9435], ["O", 0.8207, 0.487, 0.8195], ["O", 0.6687, 0.8631, 0.9669], ["Ga", 0.1493, 0.2291, 0.7479], ["N", 0.5095, 0.9866, 0.62], ["O", 0.501, 0.0146, 0.965], ["O", 0.9937, 0.5153, 0.964], ["Ga", 0.4786, 0.4901, 0.7759], ["Ga", 0.267, 0.5474, 0.7374], ["Ga", 0.552, 0.1148, 0.6505], ["O", 0.9964, 0.987, 0.6162], ["O", 0.273, 0.9598, 0.7641], ["Ga", 0.518, 0.237, 0.9402], ["O", 0.6266, 0.681, 0.9181], ["Si", 0.7849, 0.6047, 0.6827], ["O", 0.1355, 0.8274, 0.7178], ["O", 0.6591, 0.497, 0.661], ["O", 0.5113, 0.9641, 0.815], ["Si", 0.8785, 0.1858, 0.649], ["O", 0.2772, 0.2162, 0.8675], ["N", 0.673, 0.5448, 0.7782], ["O", 0.859, 0.4209, 0.7444], ["O", 0.2585, 0.277, 0.6722], ["O", 0.6999, 0.1227, 0.7112], ["N", 0.8124, 0.1831, 0.7773], ["Si", 0.6576, 0.8332, 0.9019], ["O", 0.0107, 0.4943, 0.6181], ["Si", 0.8963, 0.4045, 0.8342], ["O", 0.8219, 0.6539, 0.9658], ["Si", 0.1657, 0.8833, 0.8593], ["O", 0.5221, 0.9451, 0.6727], ["Ga", 0.7149, 0.4699, 0.7476], ["O", 0.257, 0.7054, 0.7471], ["O", 0.3264, 0.1564, 0.615], ["Ga", 0.1484, 0.6687, 0.942], ["O", 0.7852, 0.9718, 0.8122], ["O", 0.514, 0.4959, 0.6147], ["O", 0.8468, 0.0396, 0.6636], ["O", 0.6665, 0.8299, 0.6178], ["O", 0.6785, 0.3232, 0.9655], ["Ga", 0.9265, 0.4437, 0.6607], ["Ga", 0.5628, 0.6674, 0.7084], ["O", 0.7818, 0.2359, 0.8378], ["Si", 0.2614, 0.1263, 0.8958], ["O", 0.5961, 0.8426, 0.7195], ["Ga", 0.169, 0.4706, 0.6312], ["O", 0.9628, 0.9873, 0.966], ["O", 0.8003, 0.9636, 0.9193], ["O", 0.1592, 0.834, 0.6166], ["O", 0.3377, 0.2884, 0.7649], ["O", 0.1663, 0.8221, 0.9637], ["O", 0.5804, 0.2606, 0.747], ["O", 0.62, 0.4348, 0.9268], ["N", 0.1819, 0.6522, 0.9044], ["O", 0.5188, 0.5341, 0.9668], ["Ga", 0.124, 0.1267, 0.8426], ["O", 0.9123, 0.5708, 0.9117], ["Si", 0.1597, 0.3376, 0.688], ["Si", 0.0226, 0.596, 0.8859], ["Si", 0.257, 0.2815, 0.9428], ["O", 0.1693, 0.3242, 0.9649], ["O", 0.6992, 0.5824, 0.7128], ["N", 0.1401, 0.3979, 0.7623]]}, "definitions": "The barrier for holes is the channel's valence edge less the insulator's, and that for electrons is the insulator's conduction edge less the channel's. By our own rule, the glass's valence edge passes over one filled level for every 20 anions, which in oxides usually puts it 0.2 to 0.7 eV under the highest, and with nitrogen can put it further. Its conduction edge passes over up to as many empty levels that are spread over fewer than ten atoms.", "run_times": ["r²SCAN and HSE06 on the channel's crystal (8 atoms): 8 s on 16 vCPUs (Intel Xeon).", "melt, quench and vibrations of the glass with PET-MAD, 6 runs (118 atoms): 1,770 to 1,941 s each on 4 vCPUs (Intel Xeon).", "r²SCAN relaxation of the glass in the DFT code, 6 runs (118 atoms): 139 to 835 s each on 16 vCPUs (AMD EPYC).", "levels of the glass in the DFT code, once with HSE06 and twice with dielectric-dependent PBE0, 6 runs (118 atoms): 294 to 612 s each on 16 vCPUs (AMD EPYC).", "melt and quench of the insulator on the channel with PET-MAD, 10 runs (292 atoms): 551 to 3,168 s each on 16 vCPUs (AMD EPYC, Intel Xeon).", "r²SCAN relaxation of the stack in the DFT code, 10 runs (388 atoms): 219 to 612 s each on 16 vCPUs (Intel Xeon)."]}